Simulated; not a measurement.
{"formula": "MgCoF5", "space_group": "Immm", "property": "magnetic ordering temperature, exchange couplings and magnons", "method": {"name": "r²SCAN+U (U = 2.3 eV on Co) fit to collinear orders' energies, with a classical Monte Carlo", "program": "The DFT code and UppASD 6.0.2", "known_error": "On oxides and fluorides with a U it was mostly too low, and came within a quarter of the measured ordering temperature for 7 of 9 in our first test but only 1 of 11 in a second, where it gave 0.1 to 2 times the measured one, and it was far too high for a ferromagnetic iodide."}, "notes": ["The couplings are from the energies of collinear orders, with the relaxed crystal held. 18 runs were made, in cells of up to 28 atoms. The k-meshes have 30 to 63 points.", "The Curie–Weiss temperature is much rougher than an ordering temperature, and can have the wrong sign where couplings compete.", "A coupling's neighbours are the number of such pairs that an atom of its first site has, on average.", "With the same couplings, quantum spins S would have mean-field and Curie–Weiss temperatures (S + 1)/S times as large as these classical ones.", "With a U the couplings and magnons may still be too strong. Classical spins order too low, which can hide that in the temperature.", "The remaining notes are on the crystal's structure and ground state.", "In our tests on five chlorides and bromides, the gap in r²SCAN with a U was up to 1.5 eV too narrow. We have tested no fluoride, whose gap may be several eV too narrow.", "r²SCAN+U can choose the wrong magnetic order, or give one to a crystal that really has none."], "caution": "Some of these results are doubtful; see the notes after them.", "structure": {"cell": {"a": 3.701, "b": 6.299, "c": 7.527}, "sites": [["Mg", "2a", 0, 0, 0], ["Co", "2c", 0.5, 0.5, 0], ["F", "2d", 0.5, 0, 0.5], ["F", "4h", 0, 0.3092, 0.5], ["F", "4i", 0, 0, 0.2528]], "relaxed_in": "r²SCAN+U (U = 2.3 eV on Co)", "starting_structure": "a calculated one from the Alexandria database"}, "values": {"neel_temperature_K": 58, "mean_field_temperature_K": 336, "curie_weiss_temperature_K": -351, "model_keeps_the_order": true, "magnon_bandwidth_meV": 43, "fastest_magnon_speed_km_per_s": 24, "mean_spins_with_what_they_induce_μB": {"Co": 4.0}, "chief_couplings": [{"pair": "Co–Co", "distance_Å": 3.7, "neighbours": 2, "spins": "opposed", "J_meV": -42.7}, {"pair": "Co–Co", "distance_Å": 5.24, "neighbours": 8, "spins": "half opposed", "J_meV": -0.04}, {"pair": "Co–Co", "distance_Å": 6.3, "neighbours": 2, "spins": "opposed", "J_meV": -1.6}, {"pair": "Co–Co", "distance_Å": 7.31, "neighbours": 4, "spins": "parallel", "J_meV": -0.05}, {"pair": "Co–Co", "distance_Å": 7.4, "neighbours": 2, "spins": "parallel", "J_meV": -0.8}]}, "ground_state": {"method": "r²SCAN+U", "program": "dft", "energy_above_hull_meV_per_atom": 87, "magnetic_order": "antiferromagnetic"}, "notes_on_the_results": {"notes": ["They are fitted to E = −Σ J e·e over pairs of unit vectors, so a positive J favours parallel spins. There are 6 couplings, out to 7.4 Å, which take in those of longer bonds. Of the couplings, 1 is too small to tell from none, and taken as none. The fit misses the energies by 0.02 meV per spin, where those energies span 89 meV per spin.", "All of one atom's couplings add up to: Co +87.0 meV. In such a sum each counts as positive where it favours this order. In the model, parallel spins lie 89 meV per spin above this order, with the structure held.", "In the model this order is stable against every small turn, so no spiral, canting or other order lies lower.", "In one direction its order has next to no stiffness, since its layers or chains are hardly coupled or since couplings cancel, and a lone layer or chain of such spins never quite orders. So the Monte Carlo's figure is only an estimate: the temperature at which the order spreads across the finite sample that was simulated, or across one of its layers. Whether and where the real crystal orders would depend on its anisotropy and on quantum fluctuations, which are left out.", "The magnons are from linear spin-wave theory without anisotropy. The long waves' speed in the slowest direction couldn't be settled.", "The remaining notes are on the crystal's structure and ground state.", "Another structure of this formula, one built by analogy with a form of ZnCoF₅, in space group P-1, lies 52 meV per atom below the crystal."]}, "run_times": {"this_property": ["r²SCAN+U single point, 8 runs (14 atoms, spin-polarised): from 20 s (48 k-points) to 28 s (63 k-points) on 4 vCPUs (Intel Xeon), summing to 3.1 min.", "r²SCAN+U single point, 10 runs (28 atoms, 30 k-points, spin-polarised): 7 to 19 s each on 16 vCPUs, summing to 2.5 min.", "UppASD, classical Heisenberg Monte Carlo temperature scan with the model's ground state and spin waves (2 spins and 18 couplings per cell, supercells of some thousands of spins): 15 s on 16 vCPUs (Intel Xeon).", "Together these used 57 vCPU-minutes."]}}